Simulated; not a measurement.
{"molecule": "Ti(GeH3)Cl3", "what": "The cross section and rate for the ionisation of trichloro(germyl)titanium by electrons, with its polarisability, in the gas", "formula": "H3Cl3GeTi", "ligands": {"GeH3": "germyl"}, "about": "Each species is calculated as one molecule in vacuum, in its lowest form found. Molecules are chosen to fill series, and some have never been made.", "series": ["The ions of M(GeH3)Cl3, in the gas", "The ions of TiCl3X, in the gas"], "method": {"structure": "The lowest form found of the neutral, a singlet, from starts that the learned potential OrbMol-v2 proposed. It was relaxed in ωB97X-D3(BJ), in PySCF.", "cross_section": "The binary-encounter-Bethe (BEB) model of Kim and Rudd (Phys. Rev. A 50, 3954), a formula with no fitted constant, on the binding and kinetic energies of Hartree–Fock orbitals from PySCF 2.15.1. Those are in def2-TZVP. The level with the largest share (97%) of the orbital that ωB97X-D3(BJ)'s ion lacks is moved to ωB97M-V's vertical ionisation energy, as is any that lies above that, and the others keep Hartree–Fock's energies, which are often too deep. The rates depend strongly on those levels, so they're rougher than the peak. It's the total over all the ions that a collision gives, but leaves out excitation followed by autoionisation. Orbitals of like energies are listed together. Atoms beyond Ne have that basis uncontracted, and SBKJC core potentials, after Huo and Kim (Chem. Phys. Lett. 319, 576). Ionisation from those cores is left out.", "on_G₀W₀'s_levels": "The same sum, on ωB97X-D3(BJ)'s orbitals in that basis, with their binding energies from PySCF's G₀W₀ (density-fitted, by analytic continuation), and with no level moved. Each estimates a band of the photoelectron spectrum, without spin–orbit coupling, though beyond about 20 eV a real band often breaks up into satellites. Levels that DFT puts deeper than 40 eV only keep DFT's energies, and are marked so. A level's make-up is Löwdin's, in the free atoms' orbitals.", "dipole_and_polarisability": "ωB97M-V without its VV10 term, in PySCF, with all electrons in x2c-TZVPPall and diffuse functions. The polarisability is the electronic part alone, from the dipole in small static fields."}, "checks_against_measurements": ["On 1 measured peak cross section of a transition metal's compound, BEB on Hartree–Fock's levels is off by 0.30 Å² (2.0%), but that is too few to judge. BEB on G₀W₀'s levels is off by 9.7%.", "The rates, and the cross sections away from the peak, aren't checked.", "On 23 measured first photoelectron bands of transition metals' compounds (mostly closed shells), G₀W₀ is off by a mean of 0.25 eV (2.6%) and at most 0.7 eV, which passes the limit of 5% that was set beforehand. Their deeper levels aren't checked.", "On 16 measured polarisabilities (of hydrides, halides, three metallocenes and OsO4), ωB97M-V is off by a mean of 0.31 Å³ (3.6%), which passes the limit of 6% that was set beforehand, as do its trends. It had no case like this one, so this counts as unchecked."], "vertical_ionisation_energy_eV": {"ωB97M-V": 9.65, "PBE0-D3(BJ)": 9.48, "r²SCAN-D4": 9.35, "B2GP-PLYP-D3(BJ)": 9.57, "CCSD(T)": 9.67}, "Hartree–Fock_orbitals_[binding_eV,kinetic_eV,electrons]": [[10.9, 42.2, 2, "moved to the ionisation energy"], [12.7, 23.9, 2], [12.9, 19.6, 4], [13.6, 22.2, 6], [13.8, 18.1, 4], [14.5, 30.9, 4], [15.1, 27.0, 2], [20.5, 9.8, 2], [29.7, 16.1, 6], [53.6, 66.1, 6], [83.9, 37.5, 2]], "BEB_cross_section_Å²": {"10 eV": 0.041, "12 eV": 0.29, "15 eV": 1.77, "20 eV": 5.99, "30 eV": 11.4, "50 eV": 15.5, "70 eV": 16.2, "100 eV": 15.6, "200 eV": 12.1, "500 eV": 6.98, "1000 eV": 4.2}, "its_peak": {"eV": 70, "Å²": 16.2}, "BEB_rate_coefficient_for_Maxwellian_electrons_m³_per_s": {"kT = 2 eV": {"value": 2.7e-16, "with_the_methods'_highest_and_lowest_ionisation_energies": [2.7e-16, 3e-16]}, "kT = 3 eV": {"value": 2.7e-15, "with_the_methods'_highest_and_lowest_ionisation_energies": [2.7e-15, 2.8e-15]}, "kT = 5 eV": {"value": 2e-14, "with_the_methods'_highest_and_lowest_ionisation_energies": [2e-14, 2.1e-14]}, "kT = 10 eV": {"value": 1.1e-13, "with_the_methods'_highest_and_lowest_ionisation_energies": [1.1e-13, 1.1e-13]}}, "on_G₀W₀'s_levels": {"G₀W₀_levels_[binding_eV,kinetic_eV,electrons,make-up]": [[9.7, 43.5, 2, "40% Ge 4p, 39% Ti 3d"], [11.9, 24.3, 2, "100% Cl 3p"], [12.1, 19.3, 4, "44% Cl 3p, 35% H 1s"], [12.6, 22.4, 2, "94% Cl 3p"], [12.8, 21.8, 8, "70% Cl 3p"], [13.4, 34.2, 4, "78% Cl 3p"], [13.9, 27.6, 2, "84% Cl 3p"], [18.4, 9.7, 2, "55% Ge 4s, 37% H 1s"], [24.8, 16.4, 6, "91% Cl 3s"], [46.3, 65.1, 6, "98% Ti 3p", "DFT's"], [71.6, 37.0, 2, "97% Ti 3s", "DFT's"]], "BEB_cross_section_Å²": {"10 eV": 0.0321, "12 eV": 0.279, "15 eV": 2.81, "20 eV": 7.51, "30 eV": 13.5, "50 eV": 17.7, "70 eV": 18.3, "100 eV": 17.5, "200 eV": 13.4, "500 eV": 7.69, "1000 eV": 4.61}, "its_peak": {"eV": 67, "Å²": 18.3}, "BEB_rate_coefficient_for_Maxwellian_electrons_m³_per_s": {"kT = 2 eV": 3.8e-16, "kT = 3 eV": 3.6e-15, "kT = 5 eV": 2.5e-14, "kT = 10 eV": 1.3e-13}, "agreement": "Its first level, at 9.71 eV, is 1% above ωB97M-V's vertical ionisation energy. Its peak is 13% above that on Hartree–Fock's levels, and its rate at kT = 3 eV is 34% above theirs."}, "in_ωB97M-V": {"dipole_moment_D": 0.24, "mean_polarisability_Å³": 17.3}, "atoms_in_ωB97X-D3(BJ)_Å": "Ti 0.000 0.000 0.000; Ge -1.601 0.695 1.845; H -0.794 1.104 3.082; H -2.442 1.880 1.355; H -2.515 -0.488 2.186; Cl 1.113 1.853 -0.159; Cl 0.943 -1.668 1.012; Cl -1.469 -0.440 -1.531", "run_times": ["ωB97X-D3(BJ) relaxations of a neutral species, with its vibrations, and its single points in four functionals and with spin–orbit coupling, and its ions at that structure, its Hartree–Fock orbitals and its dipole in small fields, in PySCF (8 atoms): 636 s on 8 vCPUs (AMD EPYC).", "ωB97X-D3(BJ) single points of a neutral and its cation, with the neutral's Hartree–Fock orbitals and G0W0 levels, in PySCF (8 atoms): 182 s on 4 vCPUs (Intel Xeon)."]}